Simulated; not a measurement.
{"material": "amorphous SiO₂/largely crystalline HfO₂ with an oxide layer of Sc", "family": "dipole layers between amorphous silica and largely crystalline hafnia", "design": {"dopant": "Sc", "codopant": null, "share": 50}, "added_cations_1e14_per_cm2": {"Sc": 7.26}, "method": "Learned potentials made this structure. NEP89 quenched the two films, and PET-MAD relaxed them, and then, with every mass set to 25 u, melted the middle of the stack at 5000 K, held it at 3200 K for 4.5 ps, cooled it to 1400 K in 9 ps and then to 100 K, and relaxed it. r²SCAN at 500 eV (PAW, Γ point, dipole correction) then relaxed it for up to 12 steps, towards 0.12 eV/Å. Atoms tagged 0 stayed where the potentials put them, and those tagged 2 moved as one body. The undoped stacks' and crystalline oxides' values were calculated beforehand in the DFT code, with the same PAW files. A threshold shift is the vacuum step of a blank, which is the same stack with a layer of HfO₂, less this stack's.", "check_against_measurements": "This method missed its check: for six elements, differences between mean shifts were 0.32 V off, where 0.25 was allowed and predicting no change gives 0.44. That supports a large change's direction, and not its size. The other quantities are unchecked. Measured with Sc alone, in other stacks: −0.05 V for a whole film of its oxide, with fixed charge taken out (Adachi et al., ECS Transactions 11(4), 157, 2007).", "limits": "There is no silicon channel, gate metal or fixed charge, and the layer was put at the interface by hand. The potentials have no explicit long-range electrostatics. PET-MAD's energies favour large dipoles more than r²SCAN's do, so it probably exaggerates differences between layers. The slab's free faces can set its gap. The melt's height is fixed by an assumed volume for each oxide, which the added thickness mostly repeats.", "note": "This is one small glass. Its step scatters from glass to glass by 0.6 to 1.2 V, depending on the layer, so only the mean of many is a prediction. A state's shares are as the DFT code divides it among the atoms, and another division would give other shares.", "zero_of_the_shifts": "The blank only adds HfO₂ to HfO₂, which should shift nothing, yet its vacuum step lies 0.26 ± 0.05 V from that of the stack with no layer, for an unknown cause. So the zero of these shifts is unsure by about that much, and those from the blank were mostly more negative than the measured ones. This layer's mean shift is negative from the blank and positive from the stack with no layer, so the calculation doesn't show which way it moves a threshold.", "threshold_shift_of_all_cells_V": {"mean": -0.062, "standard_error": 0.065, "cells": 127, "mean_from_the_stack_with_no_layer": 0.209}, "r2SCAN": {"vacuum_step_hafnia_less_silica_eV": -0.709, "slab_gap_eV": 3.859, "highest_filled_state_shares": {"Si": 0.0, "O": 0.96, "Hf": 0.04, "Sc": 0.0}, "lowest_empty_state_shares": {"Si": 0.01, "O": 0.22, "Hf": 0.09, "Sc": 0.67}, "threshold_shift_V": -0.819, "largest_force_left_eV_per_angstrom": 0.079, "dopants": {"Sc": {"effective_coordination_number": 4.77, "oxygen_bond_angstrom": 2.085, "share_of_its_oxygens_on_Si": 0.48, "share_of_its_oxygens_on_Hf": 0.55}}, "Si_O_Si_bridges": 39, "oxygens_on_one_Si": 18, "O_O_bonds": 0}, "structure_from_the_learned_potentials": {"cell_angstrom": [10.5, 10.5, 29.0], "elements": "Si O O O O O O O O O Si O Si O O Si Si Si O O O O Si O O O O O Si O O Si O O O Si Si O O O O O O O O Si O Si O O Si Si Si O Si Si Si Si O O Si O O Si O O O Si O O Si O O O Hf Hf Hf O O Hf Hf O O O O Hf O O O Hf O O Hf O O O Hf O O Hf Hf Hf O Hf O O O O Hf O Hf O O O Hf Hf O O O O Hf O Hf O Hf O O O O Hf O O O O O O O Hf O O O O Hf Hf Sc Sc O O Sc O O O O O O O Sc O Sc Sc O Sc Sc O", "tags": "10111111100010110000100100100100111111000100100010111111100011001100011121121111111122221112121212122121122122222111212221212212122211211121122211111111111111111111", "positions_angstrom": [[6.324, 4.02, 11.867], [1.604, 3.578, 8.738], [8.944, 1.799, 9.585], [0.76, 5.687, 9.928], [7.342, 2.8, 11.438], [8.12, 9.725, 10.008], [8.122, 3.14, 14.905], [5.807, 4.824, 10.566], [5.615, 9.092, 10.581], [5.848, 6.997, 9.101], [1.526, 3.075, 7.205], [8.261, 9.441, 5.474], [8.876, 2.779, 10.858], [1.726, 1.472, 7.14], [9.169, 4.384, 10.678], [0.077, 8.451, 11.726], [8.939, 3.014, 6.12], [4.393, 4.19, 7.147], [9.164, 0.213, 7.597], [5.529, 4.785, 6.089], [4.485, 0.943, 10.702], [5.599, 0.946, 6.303], [9.341, 0.075, 5.979], [9.606, 9.58, 12.388], [7.541, 5.536, 7.658], [2.897, 3.779, 6.542], [6.958, 0.074, 12.251], [0.413, 10.182, 5.718], [8.28, 0.438, 8.918], [1.41, 8.398, 12.644], [4.138, 5.215, 8.38], [7.196, 8.347, 6.106], [1.99, 8.181, 17.764], [7.451, 7.937, 12.154], [1.266, 0.812, 10.155], [9.437, 9.528, 14.033], [1.552, 9.767, 9.577], [6.958, 7.387, 17.6], [1.435, 9.415, 7.958], [3.192, 10.084, 6.069], [8.231, 4.339, 5.417], [10.104, 2.235, 11.781], [5.116, 2.912, 7.843], [6.744, 0.899, 8.632], [8.619, 6.699, 9.642], [7.1, 5.345, 6.099], [7.702, 2.66, 7.144], [7.386, 6.855, 8.602], [2.992, 9.332, 10.171], [7.171, 6.848, 5.418], [1.97, 4.596, 10.017], [4.803, 5.764, 9.718], [1.161, 1.904, 11.381], [9.972, 6.866, 11.8], [4.471, 10.034, 9.928], [9.742, 5.879, 10.453], [7.104, 9.282, 11.302], [1.708, 10.411, 6.701], [7.702, 8.119, 7.636], [9.097, 1.572, 5.328], [6.547, 6.114, 16.681], [0.697, 0.285, 18.186], [4.488, 10.1, 8.298], [6.295, 1.896, 7.441], [0.402, 8.807, 10.2], [1.933, 1.456, 12.726], [5.653, 8.899, 6.124], [4.717, 10.113, 6.689], [10.487, 3.394, 6.631], [1.863, 3.44, 11.213], [10.341, 9.522, 18.866], [3.298, 5.53, 10.478], [4.698, 5.959, 23.671], [1.456, 6.294, 19.654], [2.886, 3.982, 16.814], [6.137, 9.462, 22.145], [7.574, 0.865, 19.57], [4.102, 0.988, 17.872], [3.49, 9.855, 19.645], [5.067, 9.715, 18.339], [3.524, 7.466, 16.52], [6.721, 4.661, 17.474], [1.961, 2.553, 17.762], [6.317, 6.036, 20.003], [2.256, 5.961, 23.62], [0.886, 2.461, 22.139], [9.949, 9.461, 23.671], [5.022, 0.712, 21.853], [4.105, 4.215, 18.408], [4.32, 0.822, 15.754], [5.198, 3.247, 12.794], [10.271, 7.711, 21.857], [0.375, 6.532, 18.051], [5.023, 7.71, 21.858], [8.246, 10.338, 14.757], [10.272, 4.212, 21.855], [7.884, 1.305, 15.97], [2.256, 2.461, 23.613], [6.06, 1.809, 15.259], [8.803, 4.21, 23.248], [6.14, 2.461, 22.15], [5.839, 4.228, 19.208], [9.949, 5.96, 23.671], [7.614, 7.582, 19.508], [6.359, 9.414, 19.906], [5.022, 4.21, 21.857], [2.298, 0.709, 21.658], [6.151, 2.37, 19.952], [0.888, 5.962, 22.145], [2.256, 9.465, 23.618], [3.55, 4.208, 23.246], [7.507, 2.464, 23.627], [7.55, 4.206, 21.664], [4.356, 7.72, 18.477], [9.949, 3.935, 15.482], [2.723, 7.94, 19.657], [7.55, 0.716, 21.664], [1.061, 2.312, 20.051], [7.549, 7.711, 21.663], [4.697, 9.46, 23.669], [3.55, 0.709, 23.243], [6.889, 0.468, 17.652], [6.137, 5.96, 22.147], [4.976, 6.124, 16.159], [3.551, 7.709, 23.247], [7.507, 9.464, 23.618], [8.872, 9.654, 19.5], [2.3, 4.212, 21.659], [9.482, 7.96, 14.418], [8.802, 7.71, 23.247], [9.951, 2.459, 23.668], [10.271, 0.71, 21.853], [9.26, 6.636, 19.211], [9.639, 2.095, 16.598], [4.698, 2.458, 23.672], [10.263, 4.676, 17.358], [10.133, 8.536, 17.566], [2.367, 1.096, 19.21], [7.507, 5.962, 23.62], [2.48, 5.438, 13.536], [8.846, 2.202, 19.257], [2.3, 7.71, 21.663], [0.887, 9.461, 22.143], [8.803, 0.71, 23.248], [1.137, 6.741, 13.932], [2.67, 3.555, 13.625], [2.195, 8.202, 15.138], [0.296, 10.188, 14.612], [1.098, 9.604, 16.353], [4.189, 0.221, 13.793], [3.976, 3.222, 15.308], [2.143, 5.864, 16.738], [7.355, 5.88, 15.302], [2.388, 0.442, 15.643], [1.345, 3.486, 15.143], [4.628, 9.33, 16.373], [6.285, 3.888, 14.708], [0.942, 9.151, 20.012], [8.242, 6.607, 13.532], [10.446, 2.776, 18.358], [7.009, 4.967, 12.964], [2.214, 10.168, 13.704], [5.384, 1.126, 12.423], [9.993, 5.452, 14.199]]}, "structure_after_r2SCAN": {"cell_angstrom": [10.5, 10.5, 29.0], "elements": "Si O O O O O O O O O Si O Si O O Si Si Si O O O O Si O O O O O Si O O Si O O O Si Si O O O O O O O O Si O Si O O Si Si Si O Si Si Si Si O O Si O O Si O O O Si O O Si O O O Hf Hf Hf O O Hf Hf O O O O Hf O O O Hf O O Hf O O O Hf O O Hf Hf Hf O Hf O O O O Hf O Hf O O O Hf Hf O O O O Hf O Hf O Hf O O O O Hf O O O O O O O Hf O O O O Hf Hf Sc Sc O O Sc O O O O O O O Sc O Sc Sc O Sc Sc O", "tags": "10111111100010110000100100100100111111000100100010111111100011001100011121121111111122221112121212122121122122222111212221212212122211211121122211111111111111111111", "positions_angstrom": [[6.329, 4.088, 11.83], [1.604, 3.578, 8.738], [8.92, 1.81, 9.588], [0.749, 5.693, 9.876], [7.331, 2.824, 11.461], [8.144, 9.706, 9.971], [8.205, 3.288, 14.815], [5.825, 4.837, 10.503], [5.632, 9.122, 10.575], [5.848, 6.997, 9.101], [1.526, 3.075, 7.205], [8.261, 9.441, 5.474], [8.869, 2.786, 10.861], [1.726, 1.472, 7.14], [9.158, 4.389, 10.668], [0.137, 8.41, 11.717], [8.939, 3.014, 6.12], [4.393, 4.19, 7.147], [9.164, 0.213, 7.597], [5.529, 4.785, 6.089], [4.569, 1.003, 10.688], [5.599, 0.946, 6.303], [9.341, 0.075, 5.979], [9.688, 9.576, 12.339], [7.541, 5.536, 7.658], [2.897, 3.779, 6.542], [7.046, 0.108, 12.199], [0.413, 10.182, 5.718], [8.28, 0.438, 8.918], [1.464, 8.336, 12.629], [4.138, 5.215, 8.38], [7.196, 8.347, 6.106], [2.076, 8.312, 17.599], [7.479, 7.963, 12.117], [1.239, 0.839, 10.112], [9.537, 9.58, 13.984], [1.564, 9.785, 9.576], [7.009, 7.536, 17.451], [1.435, 9.415, 7.958], [3.192, 10.084, 6.069], [8.231, 4.339, 5.417], [10.11, 2.254, 11.772], [5.116, 2.912, 7.843], [6.744, 0.899, 8.632], [8.624, 6.698, 9.619], [7.1, 5.345, 6.099], [7.702, 2.66, 7.144], [7.386, 6.855, 8.602], [3.011, 9.417, 10.199], [7.171, 6.848, 5.418], [1.972, 4.621, 9.994], [4.796, 5.788, 9.704], [1.166, 1.922, 11.351], [9.961, 6.865, 11.752], [4.501, 10.087, 9.934], [9.741, 5.879, 10.428], [7.134, 9.3, 11.271], [1.708, 10.411, 6.701], [7.702, 8.119, 7.636], [9.097, 1.572, 5.328], [6.605, 6.244, 16.564], [0.808, 0.484, 18.079], [4.488, 10.1, 8.298], [6.295, 1.896, 7.441], [0.462, 8.776, 10.191], [1.987, 1.486, 12.654], [5.653, 8.899, 6.124], [4.717, 10.113, 6.689], [10.487, 3.394, 6.631], [1.861, 3.471, 11.189], [10.419, 9.72, 18.716], [3.294, 5.564, 10.462], [4.774, 6.146, 23.511], [1.531, 6.457, 19.445], [2.906, 4.19, 16.618], [6.213, 9.649, 21.984], [7.659, 1.086, 19.418], [4.207, 1.211, 17.742], [3.522, 10.039, 19.471], [5.135, 9.93, 18.213], [3.669, 7.681, 16.397], [6.75, 4.795, 17.366], [2.052, 2.758, 17.618], [6.383, 6.219, 19.849], [2.332, 6.148, 23.46], [0.962, 2.648, 21.979], [10.025, 9.648, 23.51], [5.098, 0.899, 21.693], [4.12, 4.482, 18.228], [4.395, 1.05, 15.624], [5.156, 3.368, 12.726], [10.347, 7.898, 21.696], [0.434, 6.721, 17.868], [5.099, 7.897, 21.697], [8.364, 10.439, 14.677], [10.348, 4.399, 21.695], [7.964, 1.437, 15.821], [2.332, 2.648, 23.452], [6.174, 1.9, 14.978], [8.878, 4.397, 23.088], [6.216, 2.648, 21.989], [5.83, 4.424, 19.093], [10.025, 6.148, 23.51], [7.67, 7.769, 19.35], [6.438, 9.602, 19.751], [5.098, 4.397, 21.696], [2.374, 0.896, 21.497], [6.196, 2.56, 19.791], [0.964, 6.149, 21.984], [2.332, 9.652, 23.457], [3.626, 4.396, 23.085], [7.583, 2.651, 23.466], [7.626, 4.394, 21.504], [4.443, 7.912, 18.349], [10.068, 4.013, 15.359], [2.786, 8.115, 19.5], [7.626, 0.903, 21.504], [1.156, 2.518, 19.902], [7.625, 7.898, 21.503], [4.773, 9.647, 23.508], [3.626, 0.896, 23.082], [6.96, 0.691, 17.501], [6.212, 6.147, 21.986], [5.044, 6.265, 16.014], [3.627, 7.896, 23.086], [7.583, 9.651, 23.457], [8.946, 9.882, 19.33], [2.376, 4.4, 21.498], [9.545, 8.025, 14.405], [8.878, 7.897, 23.087], [10.026, 2.646, 23.508], [10.347, 0.897, 21.692], [9.326, 6.852, 19.026], [9.726, 2.194, 16.479], [4.774, 2.645, 23.511], [10.405, 4.815, 17.207], [10.228, 8.758, 17.403], [2.479, 1.321, 19.071], [7.583, 6.149, 23.459], [2.644, 5.474, 13.425], [8.932, 2.425, 19.179], [2.376, 7.898, 21.502], [0.963, 9.648, 21.983], [8.879, 0.897, 23.087], [1.359, 6.748, 14.046], [2.81, 3.588, 13.459], [2.407, 8.449, 14.999], [0.409, 10.256, 14.505], [1.24, 9.809, 16.247], [4.28, 0.338, 13.7], [4.085, 3.312, 15.256], [2.154, 6.101, 16.344], [7.438, 5.973, 15.213], [2.48, 0.647, 15.501], [1.464, 3.575, 14.991], [4.712, 9.531, 16.263], [6.354, 4.021, 14.644], [0.992, 9.28, 19.854], [8.348, 6.675, 13.471], [10.53, 2.928, 18.234], [7.046, 5.034, 12.9], [2.35, 10.175, 13.605], [5.526, 1.229, 12.397], [10.12, 5.554, 14.13]]}, "run_times": ["melt and quench of 2 cells with the learned potential PET-MAD, 64 runs (164 atoms): 3,988 to 5,623 s each on 4 vCPUs (AMD EPYC).", "r²SCAN relaxation, 127 runs (164 atoms): 100 to 1,087 s each on 16 vCPUs (AMD EPYC, Intel Xeon).", "HSE06 single point, 4 runs (164 atoms): 388 to 533 s each on 16 vCPUs (AMD EPYC)."]}